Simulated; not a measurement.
{"formula": "Sr2Ca2BiSbO", "space_group": "I4mm", "property": "Seebeck coefficient against doping and temperature", "of": {"carriers": "holes"}, "method": {"name": "Boltzmann equation at a constant relaxation time, on HSE06's bands with spin–orbit coupling, as our own script fitted them to its levels and r²SCAN's", "program": "The DFT code and BoltzTraP2 26.3.1", "known_error": "In our tests on 16 doped crystals with gaps under 1 eV in r²SCAN, it missed 66 measured coefficients by 20 μV/K in the median, and nine in ten by under 70. Our checks add no k-points between the lines that a note describes, so a value can occasionally be off by several times what they show, above all where many bands cross near an edge, as in a supercell."}, "notes": ["Each mass is that of one parabolic band with as many holes and the same conductivity or Seebeck coefficient.", "The values without an axis are for grains of all orientations side by side.", "While one sign of carrier conducts, the coefficient depends on how the relaxation time changes with energy, and not on its length. The second set of values has scattering in proportion to the density of states, which in doped crystals missed measurements by more, nearly always falling short, and sometimes had the wrong sign.", "The highest power factor is sought among the dopings of 10¹⁷ to 10²¹ per cm³ that give the coefficient the carriers' own sign, and leave the Fermi level within 0.5 eV of the gap.", "Doping only moves the Fermi level in the static crystal's bands, which is crude at 10²¹ per cm³. Phonon drag and polarons are left out, and whether the crystal can be so doped or so heated isn't calculated.", "The remaining notes are on the crystal's structure and ground state.", "Without spin–orbit coupling, the gap in r²SCAN+rVV10 of a compound of Pb, Bi or Po can be far wider than the real one, as it is in PbTe and Bi₂Te₃.", "With spin–orbit coupling a gap in r²SCAN+rVV10 is usually too narrow, so it needn't be nearer the real one than the gap without."], "caution": "Some of these results are doubtful; see the notes after them.", "values": {"net_doping_per_cm3": [1e+18, 1e+19, 1e+20, 1e+21], "seebeck_coefficient_microvolt_per_K": {"300 K": [383, 199, 68, null], "600 K": [487, 294, 126, null], "900 K": [528, 351, 170, 49]}, "seebeck_coefficient_with_scattering_by_density_of_states_microvolt_per_K": {"300 K": [317, 136, 31, null], "600 K": [416, 224, 70, null], "900 K": [437, 280, 106, -4]}, "seebeck_coefficient_by_axis_microvolt_per_K": {"a": {"300 K": [383, 199, 66, null], "600 K": [485, 291, 122, null], "900 K": [524, 347, 165, 48]}, "c": {"300 K": [377, 195, 128, null], "600 K": [539, 350, 195, null], "900 K": [588, 420, 233, 56]}}, "conductivity_over_relaxation_time_1e18_per_ohm_m_s": {"300 K": [0.1, 0.97, 7.8, null], "600 K": [0.085, 0.83, 7.1, null], "900 K": [0.075, 0.72, 6.4, 37]}, "conductivity_over_relaxation_time_by_axis_1e18_per_ohm_m_s": {"a": {"300 K": [0.15, 1.4, 11, null], "600 K": [0.12, 1.2, 10, null], "900 K": [0.11, 1.0, 9.0, 48]}, "c": {"300 K": [0.011, 0.1, 0.93, null], "600 K": [0.011, 0.11, 1.2, null], "900 K": [0.013, 0.12, 1.4, 14]}}, "undoped_seebeck_coefficient_microvolt_per_K": {"600 K": -107, "900 K": -81}, "undoped_seebeck_coefficient_with_scattering_by_density_of_states_microvolt_per_K": {"600 K": -403, "900 K": -296}, "undoped_seebeck_coefficient_by_axis_microvolt_per_K": {"a": {"600 K": -90, "900 K": -74}, "c": {"600 K": -372, "900 K": -172}}, "undoped_conductivity_over_relaxation_time_1e18_per_ohm_m_s": {"600 K": 0.00052, "900 K": 0.017}, "undoped_conductivity_over_relaxation_time_by_axis_1e18_per_ohm_m_s": {"a": {"600 K": 0.00074, "900 K": 0.024}, "c": {"600 K": 9.8e-05, "900 K": 0.0036}}, "undoped_carriers_of_each_sign_per_cm3": {"600 K": 2600000000000000.0, "900 K": 9.9e+16}, "fermi_level_below_the_valence_band_top_eV": {"300 K": [-0.05, 0.02, 0.15, null], "600 K": [-0.16, -0.04, 0.13, null], "900 K": [-0.3, -0.12, 0.1, 0.49]}, "conductivity_mass_in_electron_masses": {"300 K": [0.28, 0.29, 0.36, null], "600 K": [0.33, 0.34, 0.39, null], "900 K": [0.39, 0.39, 0.44, 0.77]}, "seebeck_mass_in_electron_masses": {"300 K": [0.42, 0.44, 0.51, null], "600 K": [0.48, 0.48, 0.52, null], "900 K": [0.51, 0.51, 0.53, 0.55]}, "highest_power_factor_over_relaxation_time_1e10_W_per_m_K2_s": {"300 K": 4.4, "600 K": 11, "900 K": 19}, "doping_at_that_power_factor_per_cm3": {"300 K": 3e+19, "600 K": 7e+19, "900 K": 1e+20}, "seebeck_coefficient_at_that_power_factor_microvolt_per_K": {"300 K": 123, "600 K": 145, "900 K": 154}, "gap_of_these_bands_eV": 0.9}, "structure": {"cell": {"a": 4.792, "c": 16.982}, "sites": [["Sr", "2a", 0, 0, 0], ["Sr", "2a", 0, 0, 0.3298], ["Ca", "4b", 0, 0.5, 0.1621], ["Bi", "2a", 0, 0, 0.798], ["Sb", "2a", 0, 0, 0.5299], ["O", "2a", 0, 0, 0.1606]], "relaxed_in": "r²SCAN+rVV10", "starting_structure": "a calculated one from the Open Quantum Materials Database"}, "ground_state": {"method": "r²SCAN+rVV10", "program": "dft", "energy_above_hull_meV_per_atom": 1, "magnetic_order": "none"}, "notes_on_the_results": {"notes": ["The bands are r²SCAN's, corrected by a fit to HSE06's own levels at 44 k-points. Near the edges the fit misses a point that is left out of it by about 2 meV, on average.", "The bands have a gap of 0.90 eV, against a gap of 0.72 eV in r²SCAN with spin–orbit coupling.", "Within 0.3 eV of their top, the valence bands have maxima at Γ (one valley) and at Γ (one valley, 0.16 eV lower).", "The sums count the calculated bands' states within 1.2 eV of the band edges, with BoltzTraP2's limit on the Fermi function's argument (fd._FD_XMAX) set to 60. For the second set, our script finds the mean squared velocity at each energy in bins of 0.005 meV, on up to eight randomly shifted k-meshes.", "BoltzTraP2 interpolated the bands from 170 k-points that symmetry leaves distinct, and misses further points near the edges by about 1 meV. The crystal's lattice planes lie up to 8.5 Å apart, so each k-point near a band edge was put on a line of 12 across the zone, at right angles to those planes. As a check, the sums were repeated with lines of half as many, and with a Fourier series that is smoother from one line to the next, each time with other random shifts. That changes the given tables of Seebeck coefficients and conductivities by 2% or less, with a coefficient's size taken as at least 86 μV/K and at most 500.", "The undoped crystal's own electrons and holes change the coefficient by 10 μV/K or more up to 10¹⁸ per cm³ at 900 K, and the second set's often at heavier doping and lower temperature too. Those values hang on the gap, and on giving electrons and holes the same relaxation time.", "The undoped values hang on the gap, and the coefficient above all on the assumption that electrons and holes have the same relaxation time. At 600 and 900 K they hold only for a perfect crystal, since a real one's defects can outnumber so few carriers. At 300 K so few carriers cross the gap that they aren't given.", "A null Seebeck coefficient at one doping is where the Fermi level would lie over 0.5 eV beyond the gap, which wasn't calculated."]}, "run_times": {"this_property": ["r²SCAN single point, 2 runs (7 atoms): 8 s (75 k-points) and 14 s (243 k-points) on 4 vCPUs (AMD EPYC).", "r²SCAN single point with band energies, 2 runs (7 atoms, 75 k-points): 10 s (bands at 6 k-points) and 20 s (bands at 39 k-points) on 4 vCPUs (AMD EPYC).", "r²SCAN+SOC single point with band energies, 3 runs (7 atoms, 75 k-points): from 23 s (bands at 30 k-points) to 24 s (bands at 43 k-points) on 16 vCPUs (Intel Xeon), summing to 70 s.", "r²SCAN+SOC single point with band energies, 2 runs (7 atoms, 75 k-points): 34 s (bands at 10 k-points) and 39 s (bands at 8 k-points) on 4 vCPUs (Intel Xeon).", "Gaussian-process model of a hybrid's correction to the bands, 3 runs: 1 s each on 4 vCPUs (AMD EPYC), summing to 3 s.", "HSE06+SOC single point with band energies, 2 runs (7 atoms, 32 k-points, light settings): 2.8 min (bands at 16 k-points) and 3.2 min (bands at 20 k-points) on 16 vCPUs (Intel Xeon).", "r²SCAN+SOC single point with band energies (7 atoms, 75 k-points, bands at 78 k-points): 72 s on 16 vCPUs (Intel Xeon).", "BoltzTraP2, band interpolation and Boltzmann transport, 3 runs (7 atoms, 12 bands): from 16 s to 31 s (both of those: 170 irreducible k-points) on 4 vCPUs (AMD EPYC), summing to 74 s.", "BoltzTraP2, band interpolation and search for valleys (7 atoms, 12 bands, 98 irreducible k-points): 11 s on 4 vCPUs (AMD EPYC).", "Together these used 2.5 vCPU-hours."]}}